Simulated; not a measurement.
{"formula": "ZrSiO4", "space_group": "I4_1/amd", "property": "a dopant's or impurity's charge states, levels and formation energy", "of": {"defect": "Sb on Zr's site"}, "series": ["Guests on Zr's site in ZrSiO4 (I4_1/amd)", "Sb on Zr's site in different crystals"], "results": {"r²SCAN": {"method": {"name": "r²SCAN supercell at one k-point, searched from several starting structures in PBEsol, corrected for its size, and set against HSE06's band edges, with the energies of the states that are stable or nearly so from a larger supercell of 252 atoms", "program": "VASP 6.6.1 for the supercells and the alignment of the band edges, and our DFT code for the host's permittivities, gap in HSE06 and competing phases, with our own scripts for the search, the relaxations and the size correction", "known_error": "As it's run here, 16 levels of single donors were 0.12 eV from measured ones on average, or 39% of their mean depth. It gave no value for 4 more, which may be the harder ones. The tests of the method as it's run here weren't blind: the calculation, and our rules for which values count, were refined after results on those cases had been seen, though nothing was fitted to them. With earlier builds and no larger supercell, a blind test missed our pass mark on 20 donors, whose depths were 0.15 eV from measured ones on average (75% of the mean depth). Formation energies were checked only for 8 interstitial 3d metals in Si, and were 0.43 eV (16%) from measured ones on average, and mostly too low.", "formation_energies": "They are VASP's, all raised by 0.11 eV, which is our DFT code's difference from it on single points at a charge of −1, each with its own elements. That is because VASP's PAW files here are lighter."}, "values": {"host_band_gap_in_HSE06_eV": 6.45, "stable_charges": [1, -1], "further_charges_may_be_stable": true, "transition_levels": [{"charges": "+1/-1", "above_valence_band_eV": 3.19, "below_conduction_band_eV": 3.25}], "formation_energy_with_fermi_level_at_valence_band_top_eV": {"+1": -1.28, "-1": 5.11}, "formation_energy_with_fermi_level_in_mid_gap_eV": 1.89, "growth_for_these_energies": {"favours_the_defect": "most", "chemical_potentials_from_elements_at_0_K_eV": {"Sb": -2.29, "Zr": -9.29}, "in_equilibrium_with": ["solid SbO₂ from the Materials Project", "solid SiO₂ from the Materials Project"]}}, "bader_charges": {"method": "Bader's partition of r²SCAN's density in our DFT code, on VASP's structures and spins, in units of e. They are usually much smaller than formal charges.", "by_the_cell's_charge": {"+1": {"guest": 3.15, "atom_that_it_replaces": 2.77, "nearest_neighbours": [{"element": "O", "count": 8, "mean_charge": -1.48, "in_the_perfect_crystal": -1.52}]}, "−1": {"guest": 2.17, "atom_that_it_replaces": 2.77, "nearest_neighbours": [{"element": "O", "count": 8, "mean_charge": -1.53, "in_the_perfect_crystal": -1.52}]}}}, "second_code": {"method": "Our DFT code repeated the stable states in r²SCAN as single points on VASP's structures and spins, with its own PAW files and its own energies of the elements. It then searched each for a lower electronic state, with the spin free and the atoms held. The structures, the band edges, any change in a larger supercell and any hydrogen-like estimate are taken from the first calculation, so those aren't checked.", "levels_above_valence_band": {"(+1/−1)": {"VASP_eV": 3.19, "dft_eV": 3.21, "difference_as_percent_of_the_gap": 0.3}}, "formation_energy_from_the_elements_in_mid_gap": {"VASP_eV": 8.77, "dft_eV": 8.88}, "search_by_charge": {"+1": "It found no state more than 0.05 eV lower.", "−1": "It found no state more than 0.05 eV lower."}}, "g0w0": {"method": "Our DFT code ran G₀W₀ from r²SCAN, without spin–orbit coupling, on the host's own cell, with a k-mesh of 3×3×3, and on the defect's closed shells, with the supercell's 96 sites and one k-point. A closed shell's quasiparticle gives the level with the atoms held, and our own code corrects that for the cell's size, taking its charge as a point. VASP's energy of the relaxation that follows is added where an electron leaves, and subtracted where one arrives. A level that takes several electrons at once is the mean of its steps. These levels weren't converged in the cell's size or checked against measurements, and a d or f level can depend strongly on the functional from which G₀W₀ starts.", "host's_gap_eV": 7.19, "levels": {"(+1/−1)": {"r²SCAN's_level_as_percent_of_HSE06's_gap": 50, "G₀W₀'s_level_above_its_valence_band_eV": 3.36, "as_percent_of_its_gap": 47, "steps": [{"from_charge": 1, "to_charge": 0, "G₀W₀'s_level_with_the_atoms_held_eV": 4.74, "r²SCAN's_relaxation_energy_eV": 1.29, "change_in_a_larger_supercell_eV": 0.01}, {"from_charge": -1, "to_charge": 0, "G₀W₀'s_level_with_the_atoms_held_eV": 2.25, "r²SCAN's_relaxation_energy_eV": 1.01}]}}}}, "HSE06": {"method": {"name": "HSE06 supercell at one k-point, with the atoms relaxed from where r²SCAN left them after a search in PBEsol, and corrected for its size, with r²SCAN's changes of energy in a larger supercell of 252 atoms", "program": "Our DFT code, after the semilocal runs in VASP 6.6.1, with our own scripts for the search, the relaxations and the size correction", "known_error": "As it's run here, 19 levels of single donors were 0.10 eV from measured ones on average, or 32% of their mean depth. It gave no value for 1 more, which may be the harder ones. The tests of the method as it's run here weren't blind: the calculation, and our rules for which values count, were refined after results on those cases had been seen, though nothing was fitted to them. With an earlier build of VASP, no larger supercell and the atoms held, a blind test missed our pass mark on 20 donors, whose depths were 0.13 eV from measured ones on average (59% of the mean depth)."}, "values": {"host_band_gap_eV": 6.46, "stable_charges": [1, -1], "further_charges_may_be_stable": true, "transition_levels": [{"charges": "+1/-1", "above_valence_band_eV": 3.07, "below_conduction_band_eV": 3.39}]}}, "DD-RSH-CAM": {"method": {"name": "DD-RSH-CAM supercell at one k-point, with the atoms relaxed from where r²SCAN left them after a search in PBEsol, and corrected for its size, with r²SCAN's changes of energy in a larger supercell of 252 atoms", "program": "Our DFT code, after the semilocal runs in VASP 6.6.1, with our own scripts for the search, the relaxations and the size correction", "known_error": "As it's run here, 20 levels of single donors were 0.15 eV from measured ones on average, or 50% of their mean depth, and mostly too deep. The tests of the method as it's run here weren't blind: the calculation, and our rules for which values count, were refined after results on those cases had been seen, though nothing was fitted to them. With an earlier build of VASP, no larger supercell and the atoms held, a blind test missed our pass mark on 17 donors, whose depths were 0.19 eV from measured ones on average (79% of the mean depth)."}, "values": {"host_band_gap_eV": 8.0, "stable_charges": [1, -1], "transition_levels": [{"charges": "+1/-1", "above_valence_band_eV": 4.04, "below_conduction_band_eV": 3.96}]}}}, "formation_energy_from_the_elements_in_mid_gap": {"about": "The guest comes from its element at 0 K, and any atom that it replaces returns to its own, so no compound limits their chemical potentials. The Fermi level is in the middle of HSE06's gap, and each method has its own lowest charge there. The elements have r²SCAN's structures and magnetic orders in each method, but for weak moments and moves worth under 0.05 eV, and any change that r²SCAN found in a larger supercell is added in each. Unless it's noted otherwise, the r²SCAN and rev-vdW-DF2 values are VASP's, shifted by our DFT code's difference from it on single points in r²SCAN. The HSE06 value comes from the same code and supercells as its levels, with no dispersion forces. The rev-vdW-DF2 value comes from single points in VASP on r²SCAN's structures and spins, at each charge within 0.5 eV of the lowest in r²SCAN. HSE06's and rev-vdW-DF2's formation energies haven't been checked against measurements. HSE06's value rests on elemental Zr, and a hybrid is poorly suited to a metal with partly filled d bands.", "r²SCAN": {"program": "VASP, shifted towards our DFT code", "charge": -1, "energy_eV": 8.88}, "HSE06": {"program": "our DFT code", "charge": -1, "energy_eV": 8.74, "by_charge_with_fermi_level_at_valence_band_top_eV": {"+1": 5.83, "−1": 11.97}}, "rev-vdW-DF2": {"program": "VASP, shifted towards our DFT code", "charge": -1, "energy_eV": 8.16}, "agreement": {"on_the_sign": "they agree", "spread_eV": 0.72, "spread_as_percent_of_the_mean_size": 8}}, "explaining_quantities": {"about": "These are for the first supercell, and the charges that came out stable, except those whose energy is only an estimate. Each functional relaxes from the last one's structure, and stops once it's predicted to gain under 8 meV more (16 in r²SCAN, after its first step), so distances may be a few hundredths of an Å off its own minimum, or still the last one's. One k-point can split bonds that should be equal, by as much as 6% for a soft centre in a narrow gap, and so a splitting of that size doesn't show a real distortion. A guest's move off its site may be false too. Orbitals are Kohn–Sham ones at the supercell's one k-point, which misses the band edges, and count from that functional's own valence-band top with no correction for the cell's charge, so they aren't transition levels. The nearest atoms needn't all be bonded.", "host_band_edges_on_r²SCAN's_structure_with_the_mean_potentials_aligned": {"r²SCAN": {"valence_band_top_eV": 0.0, "conduction_band_bottom_eV": 5.23}, "HSE06": {"valence_band_top_eV": -0.82, "conduction_band_bottom_eV": 5.63}}, "host_static_permittivity_in_r²SCAN_principal_values": [11.9, 12.6, 12.6], "r²SCAN": {"moments_and_shares": "within VASP's atomic spheres", "nearest_atoms_of_the_replaced_atom_Å": {"O": [2.13, 2.13, 2.13, 2.13, 2.28, 2.28, 2.28, 2.28]}, "by_charge": {"+1": {"nearest_atoms_Å": {"O": [2.05, 2.05, 2.06, 2.06, 2.21, 2.21, 2.21, 2.21]}, "guest_off_its_site_Å": 0.0, "largest_move_of_a_host_atom_Å": 0.08, "the_cell's_moment_μB": 0, "highest_filled_orbital": {"eV": -0.04, "percent_on_the_guest": 0}, "lowest_empty_orbital": {"eV": 3.09, "percent_on_the_guest": 41}}, "-1": {"no_atom_moved_in_this_functional": true, "nearest_atoms_Å": {"O": [2.23, 2.23, 2.23, 2.24, 2.41, 2.42, 2.43, 2.43]}, "guest_off_its_site_Å": 0.0, "largest_move_of_a_host_atom_Å": 0.15, "the_cell's_moment_μB": 0, "highest_filled_orbital": {"eV": 1.89, "percent_on_the_guest": 36}, "lowest_empty_orbital": {"eV": 5.23, "percent_on_the_guest": 0}}}}, "HSE06": {"moments_and_shares": "Hirshfeld's and Voronoi's, in our DFT code", "nearest_atoms_of_the_replaced_atom_Å": {"O": [2.14, 2.14, 2.14, 2.14, 2.27, 2.27, 2.27, 2.27]}, "by_charge": {"+1": {"nearest_atoms_Å": {"O": [2.06, 2.06, 2.06, 2.06, 2.21, 2.21, 2.21, 2.21]}, "guest_off_its_site_Å": 0.0, "largest_move_of_a_host_atom_Å": 0.08, "the_cell's_moment_μB": 0, "highest_filled_orbital": {"eV": -0.04, "percent_on_the_guest": 0}, "lowest_empty_orbital": {"eV": 4.25, "percent_on_the_guest": 33}}, "-1": {"nearest_atoms_Å": {"O": [2.25, 2.25, 2.25, 2.25, 2.41, 2.41, 2.42, 2.42]}, "guest_off_its_site_Å": 0.0, "largest_move_of_a_host_atom_Å": 0.15, "the_cell's_moment_μB": 0, "highest_filled_orbital": {"eV": 2.08, "percent_on_the_guest": 31}, "lowest_empty_orbital": {"eV": 6.43, "percent_on_the_guest": 1}}}}, "DD-RSH-CAM": {"moments_and_shares": "Hirshfeld's and Voronoi's, in our DFT code", "nearest_atoms_of_the_replaced_atom_Å": {"O": [2.14, 2.14, 2.14, 2.14, 2.27, 2.27, 2.27, 2.27]}, "by_charge": {"+1": {"nearest_atoms_Å": {"O": [2.05, 2.05, 2.05, 2.05, 2.2, 2.2, 2.2, 2.2]}, "guest_off_its_site_Å": 0.0, "largest_move_of_a_host_atom_Å": 0.1, "the_cell's_moment_μB": 0, "highest_filled_orbital": {"eV": -0.03, "percent_on_the_guest": 0}, "lowest_empty_orbital": {"eV": 5.98, "percent_on_the_guest": 35}}, "-1": {"nearest_atoms_Å": {"O": [2.26, 2.26, 2.26, 2.26, 2.41, 2.41, 2.42, 2.42]}, "guest_off_its_site_Å": 0.0, "largest_move_of_a_host_atom_Å": 0.15, "the_cell's_moment_μB": 0, "highest_filled_orbital": {"eV": 2.42, "percent_on_the_guest": 33}, "lowest_empty_orbital": {"eV": 7.96, "percent_on_the_guest": 1}}}}}, "structure": {"host": {"relaxed_in": "r²SCAN", "relaxed_by": "our DFT code", "origin_choice": 2, "cell": {"a": 6.623, "c": 5.988}, "sites": [["Zr", "4a", 0, 0.75, 0.125], ["Si", "4b", 0, 0.25, 0.375], ["O", "16h", 0, 0.066, 0.1958]], "starting_structure": "a measured one from the Crystallography Open Database"}, "defect_in_r²SCAN": {"supercell_vectors_Å": [[6.623, -6.623, 5.988], [6.623, 6.623, 5.988], [-6.623, -6.623, 5.988]], "the_16_nearest_atoms_from_the_guest_by_charge_Å": {"+1": [["O", 2.01, 0.0, -0.4], ["O", 0.0, -2.01, 0.4], ["O", -2.02, 0.0, -0.4], ["O", 0.0, 2.02, 0.41], ["O", 0.0, 1.19, -1.86], ["O", 1.19, 0.0, 1.86], ["O", 0.0, -1.19, -1.86], ["O", -1.19, 0.0, 1.86], ["Si", 0.0, 0.0, 2.98], ["Si", 0.0, 0.0, -2.98], ["Si", 0.0, -3.26, 1.49], ["Si", 3.26, 0.0, -1.5], ["Si", -3.26, 0.0, -1.49], ["Si", 0.0, 3.26, 1.5], ["Zr", 3.33, 0.0, 1.51], ["Zr", 0.0, -3.33, -1.51]], "-1": [["O", 0.0, 2.2, 0.39], ["O", 2.2, 0.0, -0.38], ["O", -2.2, 0.0, -0.38], ["O", 0.0, -2.2, 0.39], ["O", 0.0, 1.28, -2.05], ["O", 0.0, -1.28, -2.05], ["O", 1.28, 0.0, 2.06], ["O", -1.28, 0.0, 2.06], ["Si", 0.0, 0.0, -3.03], ["Si", 0.0, 0.0, 3.03], ["Zr", 0.0, 3.31, -1.49], ["Zr", 0.0, -3.31, -1.49], ["Zr", 3.31, 0.0, 1.5], ["Zr", -3.31, 0.0, 1.5], ["Si", 0.0, 3.36, 1.51], ["Si", 3.36, 0.0, -1.5]]}}}, "notes": {"on all the methods": ["Charges from +1 to −1 were calculated, in a supercell of 96 atoms whose images lie 11.1 Å apart. There, at one mean-value k-point, away from Γ, VASP relaxed 23 defect structures with PBEsol, and then, with r²SCAN, the best at each charge that the defect held. A relaxation stops, often at its first step in the second functional, once it is predicted to gain under 4 meV more in the first or 8 meV in the second (16 after its first step), and that gain is counted. One that runs out of steps may have up to 50 meV left. The size correction (after Kumagai and Oba) uses a static permittivity of 11.9 to 12.6 by axis. Of the structures in PBEsol, 12 began from random distortions, at charges of +1, 0 and −1. Where PBEsol left other forms near the best there, the lowest few were relaxed in r²SCAN too. That stage found no clearly lower state that is counted.", "Only the nearest neighbours are listed, so longer bonds may be left out.", "Every value leaves out spin–orbit coupling, which in r²SCAN hardly changes the host's gap.", "The host was relaxed with its symmetry kept. On a coarser k-mesh that both codes took, VASP's gap with the supercell's PAW files differs from our DFT code's in HSE06 by +0.007 eV (+0.1%), and in DD-RSH-CAM by +0.024 eV (+0.3%).", "DD-RSH-CAM's share of exact exchange comes from the electronic permittivity in r²SCAN, and wasn't made self-consistent. Fitted to the screening in the random-phase approximation on r²SCAN's bands, its inverse range is 1.47 Å⁻¹.", "The search can still miss a lower structure. In 91 settled defects of a random sample, twelve further random starting structures at each charge that they held lowered the least energy at some Fermi level by over 0.1 eV in 11, in r²SCAN's first supercell. The median of those falls was 0.4 eV (17% of the gap), and the largest 1.9 eV. Counting unstable charges too, 27 of 424 states fell by over 0.1 eV. This record's values include no such further random structures.", "To scale any error here, 0.1 eV is 1.6% of this crystal's gap in HSE06. The tests and other runs of ours that the methods' notes cite mostly used earlier builds of the programs."], "on r²SCAN": ["Aligned by the mean electrostatic potential, HSE06's valence-band top lies 0.82 eV below r²SCAN's, and its conduction-band bottom 0.40 eV above r²SCAN's, whose gap is 5.23 eV with the supercell's settings. Unless it is said below, a deep level stays put while those edges move, so its depth changes by that edge's shift.", "With r²SCAN, VASP also relaxed the states that are stable or nearly so in a larger supercell, of 252 atoms whose images lie 14.5 Å apart, and corrected them likewise. That changed their energies by −0.01 eV at +1, +0.01 eV at 0, +0.01 eV at 0 with the hole trapped and +0.01 eV at −1. The results include those changes, while the structures and the relaxation that follows a capture are the first cell's. Any other charge takes the change of the nearest one that was repeated without a trapped carrier. Counting from the valence-band top, the first cell alone gave (+1/−1) at 3.19 eV.", "The level (+1/−1) takes more than one electron at once, but there the charge 0 lies 0.02 eV higher with its hole self-trapped (and its self-interaction taken out), so near that a negative U isn't shown.", "At a charge of +1, it has 8 O at 2.05 to 2.21 Å, where Zr had 8 O at 2.14 to 2.27 Å. At a charge of −1, it has 8 O at 2.23 to 2.43 Å, where Zr had 8 O at 2.14 to 2.27 Å.", "The following capture's numbers are only for information, and aren't settled, since one of its two states is never stable. At a charge of 0 the defect can capture an electron from the conduction-band bottom, which frees 3.27 eV. The atoms then move, by 1.4 amu^½ Å in mass-weighted distance, and give 1.12 eV to phonons, so the emission peaks at 2.15 eV. Of that relaxation, 0.35 eV is the correction for the cell's size, mostly for the ions' polarisation beyond it. The motion and its forces are only those within the cell. By the forces that set off that motion, the phonons' mean energy is 84 meV, and so the Huang–Rhys factor is 13. That makes the band 0.72 eV wide at half its height in the cold, and 0.75 eV at 300 K. The two states' parabolas cross 1.0 eV up, which is the classical barrier to capture without light. Any error in HSE06's gap passes into these energies. This capture is at the level (0/−1), 3.18 eV above the valence-band top and 3.27 eV below the conduction-band bottom. That isn't among the levels above, since the state at a charge of 0 misses being stable by 0.02 eV where it comes nearest. In that state the hole traps itself. 42% of its orbital is on one Sb, with 28% in all on four O nearby. The Sb's 8 bonds to O, of 2.23 to 2.43 Å, shorten by between 0.08 and 0.12 Å.", "With the Fermi level at the valence-band top, the formation energy is 1.93 eV at a charge of 0. By these runs that charge is never stable.", "O₂ is taken as no richer than at 1000 K and 1 bar, and all else is at 0 K. With the Fermi level less than 1.28 eV above the valence-band top, or less than 1.34 eV below the conduction-band bottom, its energy is below zero, so it would form until it had pushed the Fermi level back.", "HSE06 often makes so wide a gap too narrow, by a few tenths of an eV or, in the widest, by over 2 eV, so levels may lie further from one edge or both than is given, and one just inside the true gap may be missed. The edges' error also passes into the formation energies of charged states, and of those with a shallow or localised carrier.", "The chemical potentials rest on energies at 0 K in r²SCAN, by our DFT code, of the elements, the host and any competing phases, each relaxed within its symmetry and searched for lower magnetic states in small cells. Those phases were picked from lists of known and predicted crystals by earlier calculations and learned potentials' estimates, so one may have been missed. Unmeasured cells that seem to be only the host with a little of the guest weren't counted.", "The formation energy depends only on the difference between the two chemical potentials, and other pairs may give the same."], "on HSE06": ["Our DFT code then relaxed the perfect cell and four of the defect's structures in HSE06, on the same lattice. The perfect cell's atoms moved by up to 0.01 Å, which gained 0.01 eV, and the defect's structures were given the same moves beforehand. The valence-band top and the gap of 6.46 eV are HSE06's by our DFT code for the crystal's own cell, whose atoms were relaxed likewise, but on a k-mesh and with its symmetry kept. That widened the gap by 0.01 eV.", "At each structure's end our DFT code searched for a lower electronic state, with the net spin free. The atoms were held in that search, so it can miss a state that is lower only once they have moved. For the states that count it found none more than 0.03 eV lower.", "With r²SCAN, VASP also relaxed the states that are stable or nearly so in a larger supercell, of 252 atoms whose images lie 14.5 Å apart, and corrected them likewise. That changed their energies by −0.01 eV at +1, +0.01 eV at 0 and +0.01 eV at −1. HSE06 wasn't run in that cell, and its energies at those charges are given the same changes. Any other charge takes the change of the nearest one that was repeated without a trapped carrier. Where its own hole is spread and not trapped, that state takes the change of the one without it.", "As the Fermi level rises through the gap, the defect's charge goes from +1 to −1. (+1/−1) lies 3.07 eV above the valence-band top and 3.39 eV below the conduction-band bottom. It takes more than one electron at once, but there the charge 0 lies 0.09 eV higher, so near that a negative U isn't shown.", "Counting from the valence-band top, the study from r²SCAN's energies, in HSE06's gap of 6.45 eV on r²SCAN's structure, has (+1/−1) at 3.20 eV.", "At a charge of +1, it has 8 O at 2.06 to 2.21 Å, where Zr had 8 O at 2.14 to 2.27 Å. At a charge of −1, it has 8 O at 2.25 to 2.42 Å, where Zr had 8 O at 2.14 to 2.27 Å.", "The defect's own relaxation in HSE06 gained 0.01 eV at +1, 0.01 eV at 0 and 0.01 eV at −1.", "The following capture's numbers are only for information, and aren't settled, since one of its two states isn't counted as stable. At a charge of +1 the defect can capture an electron from the conduction-band bottom, which frees 3.29 eV. Of that relaxation, 0.34 eV is the correction for the cell's size, mostly for the ions' polarisation beyond it. The motion and its forces are only those within the cell. By the forces that set off that motion, the phonons' mean energy is 88 meV, and so the Huang–Rhys factor is 15. That makes the band 0.80 eV wide at half its height in the cold, and 0.83 eV at 300 K. The two states' parabolas cross 0.76 eV up, which is the classical barrier to capture without light. Any error in HSE06's gap passes into these energies. This capture is at the level (+1/0), 3.17 eV above the valence-band top and 3.29 eV below the conduction-band bottom. That isn't among the levels above, since the state at a charge of 0 misses being stable by 0.09 eV where it comes nearest. In that state, with one unpaired electron and 34% of the atoms' spin on one Sb, it has 8 O at 2.16 to 2.32 Å, where Zr had 8 O at 2.14 to 2.27 Å.", "HSE06 often makes so wide a gap too narrow, by a few tenths of an eV or, in the widest, by over 2 eV, so levels may lie further from one edge or both than is given, and one just inside the true gap may be missed."], "on DD-RSH-CAM": ["Our DFT code then relaxed the perfect cell and four of the defect's structures in DD-RSH-CAM, on the same lattice. The perfect cell's atoms moved by up to 0.01 Å, which gained 0.12 eV, and the defect's structures were given the same moves beforehand. The valence-band top and the gap of 8.00 eV are DD-RSH-CAM's by our DFT code for the crystal's own cell, whose atoms were relaxed likewise, but on a k-mesh and with its symmetry kept. That narrowed the gap by 0.01 eV. DD-RSH-CAM's share of exact exchange falls from 100% at short range to 26% at long range, which is the inverse of the crystal's electronic permittivity, and is half way between at 0.3 Å. Where a band edge is made of d levels whose shell isn't full, DD-RSH-CAM's gap can be far too wide: by 1 to 3 eV in the monoxides from MnO to NiO (Liu et al., 2020, J. Phys.: Condens. Matter 32, 015502). In our tests it is 0.7 eV too wide in TiO₂, whose shell is empty, and in LiCoO₂, whose cobalt has no moment, it is 6.5 eV where HSE06 gives 4.2.", "At each structure's end our DFT code searched for a lower electronic state, with the net spin free. The atoms were held in that search, so it can miss a state that is lower only once they have moved. For the states that count it found none more than 0.03 eV lower.", "With r²SCAN, VASP also relaxed the states that are stable or nearly so in a larger supercell, of 252 atoms whose images lie 14.5 Å apart, and corrected them likewise. That changed their energies by −0.01 eV at +1, +0.01 eV at 0 and +0.01 eV at −1. DD-RSH-CAM wasn't run in that cell, and its energies at those charges are given the same changes. Any other charge takes the change of the nearest one that was repeated without a trapped carrier. Where its own hole is spread and not trapped, that state takes the change of the one without it.", "As the Fermi level rises through the gap, the defect's charge goes from +1 to −1. (+1/−1) lies 4.04 eV above the valence-band top and 3.96 eV below the conduction-band bottom. It takes more than one electron at once (negative U), and there the charge 0 lies 0.15 eV higher.", "Counting from the valence-band top, the study from r²SCAN's energies, in HSE06's gap of 6.4 eV, has (+1/−1) at 3.20 eV. That puts (+1/−1) 3.25 eV below HSE06's conduction-band bottom.", "At a charge of +1, it has 8 O at 2.05 to 2.20 Å, where Zr had 8 O at 2.15 to 2.26 Å. At a charge of −1, it has 8 O at 2.26 to 2.42 Å, where Zr had 8 O at 2.15 to 2.26 Å.", "The defect's own relaxation in DD-RSH-CAM gained 0.02 eV at +1, 0.00 eV at 0 and 0.01 eV at −1.", "The following capture's numbers are only for information, and aren't settled, since one of its two states isn't counted as stable. At a charge of 0 the defect can capture an electron from the conduction-band bottom, which frees 4.11 eV. The atoms then move, by 1.6 amu^½ Å in mass-weighted distance, and give 1.34 eV to phonons, so the emission peaks at 2.78 eV. Of that relaxation, 0.38 eV is the correction for the cell's size, mostly for the ions' polarisation beyond it. The motion and its forces are only those within the cell. By the forces that set off that motion, the phonons' mean energy is 84 meV, and so the Huang–Rhys factor is 16. That makes the band 0.79 eV wide at half its height in the cold, and 0.82 eV at 300 K. The two states' parabolas cross 1.4 eV up, which is the classical barrier to capture without light. Any error in DD-RSH-CAM's gap passes into these energies. This capture is at the level (0/−1), 3.89 eV above the valence-band top and 4.11 eV below the conduction-band bottom. That isn't among the levels above, since the state at a charge of 0 misses being stable by 0.15 eV where it comes nearest. In that state, with one unpaired electron and 34% of the atoms' spin on one Sb, it has 8 O at 2.16 to 2.31 Å, where Zr had 8 O at 2.15 to 2.26 Å."]}, "run_times": ["HSE06 single point, with a search for lower states, in our DFT code, 2 runs (96 atoms): 385 to 475 s each on 8 vCPUs (AMD EPYC).", "HSE06 relaxation, with a search for lower states, in our DFT code, 5 runs (96 atoms): 219 to 1,849 s each on 8 vCPUs (AMD EPYC, Intel Xeon).", "HSE06 band edges of the host in our DFT code (12 atoms): 14 s on 16 vCPUs (AMD EPYC).", "HSE06 relaxation of the host's own cell in our DFT code (12 atoms): 37 s on 8 vCPUs (Intel Xeon).", "HSE06 band edges of the host in our DFT code (12 atoms): 145 s on 8 vCPUs (Intel Xeon).", "DD-RSH-CAM single point, with a search for lower states, in our DFT code, 2 runs (96 atoms): 680 to 683 s each on 8 vCPUs (AMD EPYC, Intel Xeon).", "DD-RSH-CAM relaxation, with a search for lower states, in our DFT code, 5 runs (96 atoms): 500 to 1,590 s each on 8 vCPUs (AMD EPYC, Intel Xeon).", "DD-RSH-CAM band edges of the host in our DFT code (12 atoms): 18 s on 16 vCPUs (AMD EPYC).", "DD-RSH-CAM relaxation of the host's own cell in our DFT code (12 atoms): 68 s on 8 vCPUs (AMD EPYC).", "DD-RSH-CAM band edges of the host in our DFT code (12 atoms): 216 s on 8 vCPUs (Intel Xeon).", "HSE06 single point of a reference in our DFT code, 2 runs (2 atoms): 36 to 41 s each on 8 vCPUs (AMD EPYC).", "r²SCAN single point, with a search for lower states, in our DFT code, 3 runs (96 atoms): 43 to 193 s each on 8 vCPUs (AMD EPYC, Intel Xeon).", "r²SCAN single point of a reference in our DFT code, 2 runs (2 atoms): 5 to 8 s each on 8 vCPUs (AMD EPYC).", "G₀W₀ of the host in our DFT code (12 atoms): 8 s on 16 vCPUs (AMD EPYC).", "G₀W₀ of a doped supercell in our DFT code, 2 runs (96 atoms): 126 s each on 16 vCPUs (Intel Xeon)."]}